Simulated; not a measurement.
{"formula": "CaCu5Ga7", "space_group": "Imm2", "property": "band gap", "method": {"name": "HSE06, without phonons or spin–orbit coupling", "program": "dft", "known_error": "In our tests HSE06 closed several narrow gaps, of up to 0.3 eV, and an optical one of 0.75 eV. A zero can also be false where the real crystal has a lower symmetry."}, "structure": {"cell": {"a": 5.156, "b": 8.723, "c": 8.571}, "sites": [["Ca", "2a", 0, 0, 0], ["Cu", "2b", 0, 0.5, 0.2705], ["Cu", "8e", 0.2474, 0.2512, 0.7493], ["Ga", "2a", 0, 0, 0.3527], ["Ga", "2a", 0, 0, 0.6546], ["Ga", "2b", 0, 0.5, 0.7322], ["Ga", "4d", 0, 0.2951, 0.4927], ["Ga", "4d", 0, 0.346, 0.0102]], "relaxed_in": "r²SCAN", "starting_structure": "a calculated one from the Alexandria database"}, "values": {"band_gap_eV": 0.0}, "ground_state": {"method": "r²SCAN", "program": "dft", "energy_above_hull_meV_per_atom": 19, "band_gap_eV": 0.0, "magnetic_order": "none"}, "run_times": {"this_property": ["HSE06 single point with band energies (13 atoms, 108 k-points, bands at 8 k-points): 67 s on 16 vCPUs (AMD EPYC)."]}}